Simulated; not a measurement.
{"title": "H₂O breaking the Si–Si chain bond of (*Si)(*SiH)Si(OH)₂, on Si(110), with one H on each top Si atom (after 1 H₂O)", "sort": "cleavage of a chain bond", "process": "chemical etching, by neutral molecules or atoms in a vacuum, with no ions, light or solvent", "equation": "(*Si)(*SiH)Si(OH)₂ + H₂O(g) → (*Si)Si(OH)₃ + *SiH₂", "notation": "A star marks an atom that is bound to the rest of the solid, a dot a dangling bond, and (g) one molecule or atom in the gas.", "surface": "Si(110), with one H on each top Si atom. On the reacting Si atom, OH took the place of H. The surface had already been through (*Si)(*SiH)₂Si(OH) + H₂O(g) → (*Si)(*SiH)Si(OH)₂ + *SiH₂. Each earlier step gave the lowest such product that a search found, whatever its barrier.", "molecules": ["H₂O, water"], "series": [{"series": "A molecule breaks one of a surface atom's bonds (the proton's relay: none; the surface: Si(110), with one H on each top Si atom; the site: 1; the bond: to *SiH (a chain bond); the atom's end groups: (OH)₂; the atom's bonds to the solid: 2; the earlier steps: 1 × H₂O)", "what_changes": "the etchant", "here": "H₂O"}, {"series": "A molecule breaks one of a surface atom's bonds (the etchant: H₂O; the surface: Si(110), with one H on each top Si atom; the site: 1; the bond: to *SiH (a chain bond); the atom's end groups: (OH)₂; the atom's bonds to the solid: 2; the earlier steps: 1 × H₂O)", "what_changes": "the proton's relay", "here": "none"}, {"series": "A molecule breaks one of a surface atom's bonds (the etchant: H₂O; the proton's relay: none; the surface: Si(110), with one H on each top Si atom; the site: 1; the atom's end groups: (OH)₂; the atom's bonds to the solid: 2; the earlier steps: 1 × H₂O; the kind of bond: one to the solid)", "what_changes": "the bond", "here": "to *SiH (a chain bond)"}, {"series": "A molecule breaks one of a surface atom's bonds (the etchant: H₂O; the proton's relay: none; the atom's end groups: (OH)₂; the atom's bonds to the solid: 2; the earlier steps: 1 × H₂O; the kind of bond: one to the solid)", "what_changes": "the surface and its site, and where an atom has unlike bonds the one that breaks", "here": "Si(110), with one H on each top Si atom; site 1; (*Si)(*SiH)Si(OH)₂; bond to *SiH (a chain bond)"}, {"series": "A molecule breaks one of a surface atom's bonds (the etchant: H₂O; the proton's relay: none; the surface: Si(110), with one H on each top Si atom; the site: 1; the atom's end groups at first: (OH); the kind of bond: one to the solid; the earlier steps' gas: H₂O)", "what_changes": "the number of earlier steps on that atom, and where an atom has unlike bonds the one that breaks", "here": "1, (*Si)(*SiH)Si(OH)₂, bond to *SiH (a chain bond)"}], "method": {"slab": "The slab was cut from the bulk crystal, with 5 atomic layers and an H-capped back. The lowest layer and its H are held. For this record DFT relaxed all but the 24 held atoms of the slab's 88 (Si₆₀H₂₆O₂), in a periodic cell of 11.53 by 10.87 Å at 90° (1.25 nm²) that is 27.5 Å high. The cell's sides and the held atoms' places were set beforehand, with our DFT code, another plane-wave PAW code.", "dft": "Plane-wave PAW DFT in VASP 6.6.1, with a cutoff of 500 eV, a 2×2 mesh of k-points shifted from Γ by 0.5 and 0.5 of a step, Gaussian smearing of 0.01 eV and a dipole correction. Each gas is one molecule in a box, at the same cutoff. The PAW datasets are VASP's H_GW, O_GW_new and Si, whose projectors are applied in real space on slabs. Structures were converged on r²SCAN+rVV10's own forces, to 0.03 eV/Å unless a doubt says otherwise, by our optimiser, in which a learned potential only chooses the next point. Each energy is then a single point from a fresh start, with its total moment held at a whole number. Where a closed shell on a slab had orbitals that polarise easily, or a narrow gap, a start with opposed moments was tried too, and a triplet if that won, if the gap was narrow or, in r²SCAN+rVV10, if one atom had filled and empty levels close together. A molecule with a small gap was tried at other total moments. Other methods began from r²SCAN+rVV10's moments, and on a slab kept an open shell's total. The lowest state is given, and that search can miss a lower one. The values in HSE06-D3(BJ), rev-vdW-DF2 and RPBE are such single points on r²SCAN+rVV10's structures, and not those methods' own minima or saddles. RPBE has no dispersion term, so can put a state that dispersion binds, as it does a large adsorbed molecule, far too high. Short launches in RPBE start each run, seed its spins, and print the charges of r²SCAN+rVV10's orbitals, which they then hold still. Their energies and forces, of which VASP can warn, aren't used. HSE06's exact exchange is on VASP's coarser grid (PRECFOCK = Fast), which by an estimate puts about 1% of such cases off by 0.02 to 0.05 eV, or over 10% of a small value.", "search": "Paths were searched with the potential PET-MAD (PET-MAD-S 1.6, learned from r²SCAN without spin), with D3(BJ) added. From 1 choice of reacting atoms it relaxed 101 poses with the bonds half made, tried to climb from 7 of them to saddles, and drove the bonds from 10 other starts, and found 16 paths, repeats included. 3 of the lowest paths were then tried in DFT. The record gives one that runs downhill from the gas if there is one, and otherwise the lowest, preferring those without side reactions. Each saddle has a negative curvature in DFT, and was followed down on both sides. A lower path, or another reaction altogether, may exist. Any barrier between the gas and the path's start wasn't searched for in DFT. Beside those counts, a second search from 30 new starts, with another learned potential, offered DFT one further path. The path that is given came from it. The lowest product was also sought by a second search, from new starts.", "clusters": "A value “on a cluster” is the slab's in HSE06-D3(BJ), plus the named method's less HSE06-D3(BJ)'s on H18O3Si6, which is cut from each structure around the reacting atoms, with H on its 10 cut bonds. A gas is its own cluster. Those runs are PySCF's, all-electron and scalar-relativistic (X2C), with density fitting and no counterpoise correction. The functionals are in x2c-TZVPPall with added diffuse functions, and the VV10 and rVV10 terms are evaluated on densities that were converged without them. CCSD(T) is on restricted Hartree–Fock orbitals in x2c-TZVPPall, with a frozen core, and without the empty natural orbitals that MP2 and HSE06 hardly fill. MP2 adds those orbitals and the step to x2c-QZVPPall with diffuse functions, without extrapolating. Whatever the cluster leaves out, such as most of a molecule's binding by dispersion, stays the hybrid's. As a test of the cut, the change from r²SCAN+rVV10 to HSE06-D3(BJ) in the barrier differs by 0.00 eV between cluster and slab, or 0% of that value. In six steps of deposition, ωB97M-V's values on a cluster lay a mean 0.07 eV (6%) from its values on the whole slab in our DFT code, mostly binding more, and 0.19 eV (25%) for one adsorption.", "zero_point_terms": "They are harmonic, from the vibrations of 14 atoms at and around the reacting bonds, with all the others held. DFT's are from central differences of 0.03 Å, which soften the turning of an X–H, so that a free H₂'s or HF's reads up to about 200i cm⁻¹. "}, "known_errors": ["Where 17 saddles from the same search were set against experiments, mostly for small molecules on silicon and metals, r²SCAN+rVV10's energy from the gas was off by 0.38 eV on average (70% of their mean size), and too low in 16. Against seven measured activation energies of eliminations from silanes, halodisilanes and germanes in the gas, r²SCAN+rVV10 with zero-point terms was off by 0.18 eV on average (8%), and missed our mark on the changes between like reactions (0.28 eV off, or about 100% of their mean size). On those molecules ωB97M-V (7%) and CCSD(T) (5%) met our marks. The highest step of one atom's removal didn't predict the measured activation energies of eight whole etches of Si and SiO₂, and missed our mark. Three of those, all by halogens or their atoms, had a stage for which no path to a stable product was found, and the other five were off by 0.8 eV on average (about 80%). These checks, and any counts of repeated searches, are from calculations in our DFT code, another code. The quickest 26 of 28 steps that were searched afresh in both codes had the same sort of outcome, though in one a search found only a part of the path. Their r²SCAN+rVV10 barriers and other energies differed by a mean 0.018 eV (under 2%), and by at most 0.05 eV but for two reaction energies (0.13 and 0.28 eV), whose searches probably found different products. The other 2 weren't compared.", "In a random 44 steps with a whole barrier, a harder search from another seed moved that by a mean 0.04 eV (3%), and lowered no highest saddle by over 0.05 eV, but in two it found only a barrier 0.3 or 0.5 eV (5 or 48%) higher. Of eight with a partial or stray path, it lowered one by 1.05 eV (75% of those barriers' mean). Of 11 with no barrier, it gave a saddle in one. ", "Energies are electronic ones, extrapolated to no smearing, with no zero-point, thermal or entropy terms and no spin–orbit coupling. They hold for this slab and coverage, and the slab's size wasn't varied for this case.", "A surface that earlier steps prepared may not be in its lowest form. ", "An earlier step can leave the site far uphill, by up to 4 eV on diamond and SiC and about 1 eV on H-ended (110) faces of Si and Ge. The next step can relieve that strain, which may then be half or more of its reaction energy."], "reacting_bonds": {"mechanism_searched": "The reacting Si atom gains OH, and the Si atom from which it parts gains H.", "site_and_mechanism": "directly", "bonds_to_form": ["Si49–O89", "Si58–H90"], "bonds_to_break": ["O89–H90", "Si49–Si58"]}, "outcome": "One saddle was found on the path.", "values": [{"quantity": "barrier", "definition": "The energy of the saddle less that of the adsorbed complex. The path itself starts 0.27 eV above the latter, and no barrier between those two was calculated.", "eV": {"r²SCAN+rVV10": 1.63, "CCSD(T) on a cluster": 1.91, "HSE06-D3(BJ)": 1.77, "rev-vdW-DF2": 1.63, "RPBE": 1.89, "ωB97M-V on a cluster": 1.8}, "agreement": "The slab's 3 methods with dispersion span 0.14 eV, or 9% of r²SCAN+rVV10's value.", "zero_point_term_to_add_eV": {"r²SCAN+rVV10": -0.15}}, {"quantity": "saddle's energy from the gas", "definition": "The energy of the saddle less that of the reactants apart. It's negative where the saddle lies below the gas's level.", "eV": {"r²SCAN+rVV10": 1.14, "CCSD(T) on a cluster": 1.49, "HSE06-D3(BJ)": 1.31, "rev-vdW-DF2": 1.17, "RPBE": 1.69, "ωB97M-V on a cluster": 1.37}, "agreement": "The slab's 3 methods with dispersion agree on the sign, and span 0.17 eV, or 15% of r²SCAN+rVV10's value. RPBE, without dispersion, has the same sign as r²SCAN+rVV10.", "zero_point_term_to_add_eV": {"r²SCAN+rVV10": -0.05}}, {"quantity": "reverse barrier", "definition": "The energy of the saddle less that of the path's end.", "eV": {"r²SCAN+rVV10": 1.48, "CCSD(T) on a cluster": 1.9, "HSE06-D3(BJ)": 1.5, "rev-vdW-DF2": 1.38, "RPBE": 1.25, "ωB97M-V on a cluster": 1.84}, "agreement": "The slab's 3 methods with dispersion span 0.12 eV, or 8% of r²SCAN+rVV10's value.", "zero_point_term_to_add_eV": {"r²SCAN+rVV10": -0.08}}, {"quantity": "adsorption energy", "definition": "The energy of the adsorbed complex less that of the reactants apart. It's negative where the gas binds, before it reacts. Only places near the reacting sites were searched.", "eV": {"r²SCAN+rVV10": -0.49, "CCSD(T) on a cluster": -0.42, "HSE06-D3(BJ)": -0.46, "rev-vdW-DF2": -0.47, "RPBE": -0.2, "ωB97M-V on a cluster": -0.44}, "agreement": "The slab's 3 methods with dispersion agree on the sign, and span 0.03 eV, or 6% of r²SCAN+rVV10's value. RPBE, without dispersion, has the same sign as r²SCAN+rVV10.", "zero_point_term_to_add_eV": {"r²SCAN+rVV10": 0.1}}, {"quantity": "reaction energy", "definition": "The energy of the path's end less that of the reactants apart. It's negative where the step releases energy. The product is the minimum in which this path ends, and may not be the lowest.", "eV": {"r²SCAN+rVV10": -0.34, "CCSD(T) on a cluster": -0.41, "HSE06-D3(BJ)": -0.19, "rev-vdW-DF2": -0.21, "RPBE": 0.44, "ωB97M-V on a cluster": -0.48}, "agreement": "The slab's 3 methods with dispersion agree on the sign, and span 0.15 eV, or 44% of r²SCAN+rVV10's value. RPBE, without dispersion, has the opposite sign to r²SCAN+rVV10.", "zero_point_term_to_add_eV": {"r²SCAN+rVV10": 0.03}}], "rate_constants": {"about": "log₁₀ of rates in s⁻¹ over one saddle at one site, by harmonic transition-state theory. Each takes its method's energies, and r²SCAN+rVV10's quantum vibrations of the atoms that the zero-point terms cover, with those under 50 cm⁻¹ raised to that. The spread is that of the methods with dispersion. It isn't the whole error, since tunnelling, other paths, anharmonic motion and the other atoms' entropy are left out. None is given where a barrier is too low for the theory, or from a molecule that the method binds by under 3kT. They haven't been checked against measurements, and aren't rates of growth or etching.", "tables": [{"of": "From the gas over the saddle. It's for a free site and an ideal gas at 1 Torr, and holds while adsorbed molecules mostly desorb again. None is given where they would mostly fill the site.", "rates": [{"celsius": 25, "log10_per_second": {"r²SCAN+rVV10": -16.1, "CCSD(T) on a cluster": -22.1, "HSE06-D3(BJ)": -19.0, "rev-vdW-DF2": -16.6, "RPBE": -25.4, "ωB97M-V on a cluster": -20.0}, "spread_in_decades": 6.0}, {"celsius": 250, "log10_per_second": {"r²SCAN+rVV10": -8.4, "CCSD(T) on a cluster": -11.8, "HSE06-D3(BJ)": -10.1, "rev-vdW-DF2": -8.7, "RPBE": -13.7, "ωB97M-V on a cluster": -10.6}, "spread_in_decades": 3.4}, {"celsius": 600, "log10_per_second": {"r²SCAN+rVV10": -4.1, "CCSD(T) on a cluster": -6.2, "HSE06-D3(BJ)": -5.1, "rev-vdW-DF2": -4.3, "RPBE": -7.3, "ωB97M-V on a cluster": -5.5}, "spread_in_decades": 2.1}]}, {"of": "From the adsorbed complex over the saddle. The molecule can desorb instead, so this doesn't rank gases by how readily they react.", "rates": [{"celsius": 25, "log10_per_second": {"r²SCAN+rVV10": -13.3, "CCSD(T) on a cluster": -18.0, "HSE06-D3(BJ)": -15.6, "rev-vdW-DF2": -13.3, "RPBE": -17.7, "ωB97M-V on a cluster": -16.2}, "spread_in_decades": 4.7}, {"celsius": 250, "log10_per_second": {"r²SCAN+rVV10": -2.5, "CCSD(T) on a cluster": -5.2, "HSE06-D3(BJ)": -3.9, "rev-vdW-DF2": -2.6, "RPBE": null, "ωB97M-V on a cluster": -4.2}, "spread_in_decades": 2.7}, {"celsius": 600, "log10_per_second": {"r²SCAN+rVV10": 3.2, "CCSD(T) on a cluster": 1.6, "HSE06-D3(BJ)": 2.4, "rev-vdW-DF2": 3.2, "RPBE": null, "ωB97M-V on a cluster": 2.2}, "spread_in_decades": 1.6}]}, {"of": "Backwards from the path's end over the saddle.", "rates": [{"celsius": 25, "log10_per_second": {"r²SCAN+rVV10": -11.3, "CCSD(T) on a cluster": -18.3, "HSE06-D3(BJ)": -11.6, "rev-vdW-DF2": -9.5, "RPBE": -7.3, "ωB97M-V on a cluster": -17.3}, "spread_in_decades": 8.8}, {"celsius": 250, "log10_per_second": {"r²SCAN+rVV10": -1.0, "CCSD(T) on a cluster": -5.0, "HSE06-D3(BJ)": -1.1, "rev-vdW-DF2": 0.1, "RPBE": 1.3, "ωB97M-V on a cluster": -4.4}, "spread_in_decades": 5.1}, {"celsius": 600, "log10_per_second": {"r²SCAN+rVV10": 4.5, "CCSD(T) on a cluster": 2.1, "HSE06-D3(BJ)": 4.4, "rev-vdW-DF2": 5.1, "RPBE": 5.9, "ωB97M-V on a cluster": 2.5}, "spread_in_decades": 3.0}]}]}, "notes": ["A separate search over sites and conformers found no product of this equation alone that lies more than 0.05 eV below this path's."], "states": {"about": "All of these are r²SCAN+rVV10's, unless a key names another method. An atom's number is its place in the cell, and a bonded neighbour is any atom within about 1.3 times the sum of the covalent radii, which at a saddle can be a mere contact. Energies count from the surface before the step, with any arriving gas far away. An imaginary wavenumber is from DFT's curvature along a direction that the optimiser's model gave, so its size is roughly a lower limit. Stiff vibrations are the harmonic ones above 1300 cm⁻¹, of the atoms around the reacting bonds alone. A slab's gap and edges are those of the whole thin slab at its k-points, surface states and underside included, so they aren't the material's own. Those points omit Γ, so they can overstate even the slab's gap, and serve only to compare states. Where a molecule has no bound empty level, its LUMO is a state of its box. The dipole is the whole cell's, and is positive where its positive end is on top. Bader's charges are left out where their basins were doubtful, and on a slab with covalent bonds between like atoms, where their signs can mislead. Hirshfeld's are on another scale, and are usually several times smaller. ", "in_order": [{"state": "the surface before the step", "is": "a minimum", "lengths_Å": {"Si49–Si58": 2.37}, "stiff_vibrations_per_cm": [2089, 2143, 3754, 3783], "bonded_neighbours_Å": {"Si49": "O84 1.66, O86 1.67, Si58 2.37, Si46 2.41", "Si58": "H81 1.50, Si51 2.35, Si40 2.36, Si49 2.37"}, "hirshfeld_charges_e": {"Si49": 0.29, "Si58": 0.06}, "gap_eV": {"r²SCAN+rVV10": 2.04, "HSE06-D3(BJ)": 2.48}, "band_edges_from_the_vacuum_eV": {"r²SCAN+rVV10": {"highest_filled": -5.18, "lowest_empty": -3.14}, "HSE06-D3(BJ)": {"highest_filled": -5.43, "lowest_empty": -2.95}}, "dipole_e_Å": 0.07}, {"state": "the arriving gas", "is": "a molecule of H₂O", "lengths_Å": {"O89–H90": 0.96}, "stiff_vibrations_per_cm": [1629, 3778, 3882], "bonded_neighbours_Å": {"O89": "H90 0.96, H91 0.96", "H90": "O89 0.96"}, "hirshfeld_charges_e": {"O89": -0.31, "H90": 0.15}, "homo_lumo_gap_eV": {"r²SCAN+rVV10": 7.19, "HSE06-D3(BJ)": 7.95}}, {"state": "the adsorbed complex", "is": "a minimum off the path, the lowest that was found with the gas whole, which may lie at another site", "energy_eV": -0.49, "lengths_Å": {"O89–H90": 0.96, "O89–H88": 1.77, "H91–O84": 1.88}, "stiff_vibrations_per_cm": [1630, 2084, 2139, 3350, 3574, 3733, 3839], "bonded_neighbours_Å": {"O84": "H85 0.96, Si49 1.68", "H88": "O86 0.98", "O89": "H90 0.96, H91 0.98", "H90": "O89 0.96", "H91": "O89 0.98"}, "hirshfeld_charges_e": {"O84": -0.26, "H88": 0.12, "O89": -0.25, "H90": 0.17, "H91": 0.13}, "gap_eV": {"r²SCAN+rVV10": 2.04, "HSE06-D3(BJ)": 2.48}, "dipole_e_Å": 0.24}, {"state": "the path's start", "is": "a minimum", "energy_eV": -0.22, "lengths_Å": {"Si49–O89": 3.74, "Si58–H90": 3.76, "O89–H90": 0.96, "Si49–Si58": 2.37}}, {"state": "the saddle", "is": "a saddle", "energy_eV": 1.14, "lengths_Å": {"Si49–O89": 1.84, "Si58–H90": 1.85, "O89–H90": 1.16, "Si49–Si58": 3.06}, "angles_deg": {"H90–O89–Si49": 85, "Si58–Si49–O89": 70, "O89–H90–Si58": 162, "Si49–Si58–H90": 42}, "imaginary_wavenumber_per_cm": 798, "stiff_vibrations_per_cm": [1466, 2071, 2075, 3585, 3697, 3727], "bonded_neighbours_Å": {"Si49": "O86 1.64, O84 1.65, O89 1.84, H87 1.87, Si46 2.51", "Si58": "H81 1.51, H90 1.85, Si40 2.33, Si51 2.33", "O89": "H91 0.97, H90 1.16, Si49 1.84", "H90": "O89 1.16, Si58 1.85"}, "hirshfeld_charges_e": {"Si49": 0.38, "Si58": -0.01, "O89": -0.17, "H90": 0.05}, "gap_eV": {"r²SCAN+rVV10": 1.89, "HSE06-D3(BJ)": 2.34}, "dipole_e_Å": 0.13}, {"state": "the path's end", "is": "a minimum", "energy_eV": -0.34, "lengths_Å": {"Si49–O89": 1.64, "Si58–H90": 1.48, "O89–H90": 2.37, "Si49–Si58": 3.61}, "stiff_vibrations_per_cm": [2148, 2190, 2218, 3560, 3706, 3797], "bonded_neighbours_Å": {"Si49": "O86 1.64, O84 1.64, O89 1.64, Si46 2.46", "Si58": "H90 1.48, H81 1.48, Si40 2.30, Si51 2.33", "O89": "H91 0.96, Si49 1.64", "H90": "Si58 1.48"}, "hirshfeld_charges_e": {"Si49": 0.43, "Si58": 0.12, "O89": -0.26, "H90": -0.09}, "gap_eV": {"r²SCAN+rVV10": 2.05, "HSE06-D3(BJ)": 2.48}, "dipole_e_Å": 0.2}]}, "structures": {"about": "Positions in Å of the reacting groups and the atoms that hold them, with the vacuum along +z. The minima and saddles are r²SCAN+rVV10's. The slab is periodic in its plane, so two bonded atoms may be printed a cell apart.", "the path's start": "Si40 7.65 6.76 12.97; Si46 5.81 2.69 13.11; Si49 6.19 3.71 15.27; Si51 9.70 4.14 14.82; Si58 7.75 5.45 14.93; H81 7.87 6.36 16.11; O84 7.04 2.66 16.24; O86 4.89 3.80 16.33; H87 5.07 5.10 14.48; O89 5.53 6.18 18.00; H90 6.38 5.93 18.39; H91 5.25 5.39 17.51", "the saddle": "Si40 7.69 6.78 12.92; Si46 5.82 2.74 13.21; Si49 5.74 3.51 15.59; Si51 9.61 4.14 14.79; Si58 7.84 5.64 14.94; H81 8.51 6.68 15.81; O84 6.91 2.65 16.38; O86 4.33 2.89 16.15; H87 4.91 4.93 14.71; O89 5.68 4.87 16.84; H90 6.51 5.37 16.20; H91 6.08 4.52 17.65", "the path's end": "Si40 7.77 6.92 12.83; Si46 5.75 2.61 13.27; Si49 5.61 2.83 15.71; Si51 9.53 4.15 14.81; Si58 7.70 5.60 14.71; H81 7.55 6.41 15.94; O84 5.88 1.39 16.46; O86 4.07 3.11 16.20; H87 4.80 5.40 15.59; O89 6.64 3.89 16.44; H90 6.44 4.93 14.32; H91 6.71 3.77 17.39"}, "run_times": ["relaxations with the learned potential PET-MAD and D3(BJ), 2 runs (85 to 88 atoms): 46 to 377 s each on 8 vCPUs (AMD EPYC).", "search for the lowest product with the learned potential PET-MAD and D3(BJ), 2 runs (88 to 91 atoms): 426 to 696 s each on 16 vCPUs (AMD EPYC).", "search for the step's paths with the learned potential PET-MAD and D3(BJ) (91 atoms): 1,984 s on 16 vCPUs (Intel Xeon).", "starts for a second search with the learned potential PET-MAD and D3(BJ) (91 atoms): 339 s on 8 vCPUs (AMD EPYC).", "searches for saddles and their ends with a learned potential, and not DFT (91 atoms): 48 s on one shared H100.", "single points on a second search's paths with the learned potential PET-MAD and D3(BJ) (91 atoms): 48 s on 4 vCPUs (AMD EPYC).", "first guesses at the step's saddles with the learned potential PET-MAD and D3(BJ) (91 atoms): 194 s on 16 vCPUs (AMD EPYC).", "relaxations with a learned potential, and not DFT (91 atoms): 45 s on one shared H100.", "checks of the proposed structures with the learned potential PET-MAD and D3(BJ) (91 atoms): 23 s on 8 vCPUs (AMD EPYC).", "single points of a molecule or a capped cluster in HSE06-D3(BJ), ωB97M-V, r²SCAN+rVV10, in a triple-zeta basis, in PySCF, 5 runs (3 to 27 atoms): 12 to 279 s each on 8 vCPUs (AMD EPYC).", "CCSD(T) of a molecule or a capped cluster in a triple-zeta basis, with MP2 in a quadruple-zeta one, in PySCF, 4 runs (24 to 27 atoms): 848 to 2,092 s each on 16 vCPUs (AMD EPYC, Intel Xeon).", "CCSD(T) of a molecule or a capped cluster in a triple-zeta basis, with MP2 in a quadruple-zeta one, in PySCF (3 atoms): 6 s on 8 vCPUs (AMD EPYC)."]}